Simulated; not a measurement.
{"formula": "Ba4Ti11O26", "space_group": "P1", "property": "pair of antisites", "of": {"defect": "Ba and Ti on each other's sites", "ends_as": "another defect, in which an exchanged atom lies far from the site that it was given", "charge": 0}, "method": {"name": "r²SCAN supercell, relaxed in a fixed cell", "program": "dft", "known_error": "It wasn't checked against measurement; in our tests larger cells changed it by up to 0.52 eV, and may change it by more where the two atoms aren't neighbours or leave their sites."}, "notes": ["Two nearby atoms of unlike elements, from among Ba and Ti, were exchanged in a supercell of 123 atoms that repeats every 11.1 Å, and all atoms were relaxed in the fixed cell.", "Only the neutral defect was calculated, though in a crystal with a gap a charged one may cost less.", "An element's sites are numbered in the order in which the structure lists them.", "The remaining notes are on the crystal's structure and ground state.", "In a wide-gap oxide of Ti, V, Nb, Ta, Mo or W, the gap in r²SCAN is typically 0 to 15% below the measured edge of absorption, by our tests."], "caution": "Some of these results are doubtful; see the notes after them.", "values": {"energy_to_exchange_two_nearby_atoms_eV": 2.16}, "structure": {"cell": {"a": 7.789, "b": 7.837, "c": 9.935, "alpha": 76.2, "beta": 66.98, "gamma": 75.75}, "sites": [["Ba", "1a", 0, 0, 0], ["Ba", "1a", 0.209, 0.2, 0.4702], ["Ba", "1a", 0.4931, 0.9852, 0.9962], ["Ba", "1a", 0.7141, 0.2058, 0.4574], ["Ti", "1a", 0.1048, 0.3516, 0.1377], ["Ti", "1a", 0.1154, 0.8699, 0.3196], ["Ti", "1a", 0.236, 0.4556, 0.8053], ["Ti", "1a", 0.3656, 0.5852, 0.4659], ["Ti", "1a", 0.4566, 0.7777, 0.6848], ["Ti", "1a", 0.5772, 0.3563, 0.1315], ["Ti", "1a", 0.6135, 0.8746, 0.3278], ["Ti", "1a", 0.7197, 0.4558, 0.8031], ["Ti", "1a", 0.8381, 0.6148, 0.0128], ["Ti", "1a", 0.8631, 0.5858, 0.4669], ["Ti", "1a", 0.9629, 0.7726, 0.6771], ["O", "1a", 0.0705, 0.118, 0.2489], ["O", "1a", 0.0956, 0.5737, 0.9952], ["O", "1a", 0.0962, 0.6366, 0.4788], ["O", "1a", 0.2167, 0.2549, 0.9437], ["O", "1a", 0.2154, 0.8061, 0.1505], ["O", "1a", 0.2335, 0.7109, 0.6659], ["O", "1a", 0.3345, 0.379, 0.6189], ["O", "1a", 0.3398, 0.3243, 0.1497], ["O", "1a", 0.3536, 0.9089, 0.8194], ["O", "1a", 0.3615, 0.8374, 0.3512], ["O", "1a", 0.4626, 0.4457, 0.3235], ["O", "1a", 0.4698, 0.5142, 0.791], ["O", "1a", 0.4959, 0.9585, 0.5196], ["O", "1a", 0.6033, 0.6197, 0.4702], ["O", "1a", 0.6213, 0.1037, 0.2331], ["O", "1a", 0.6118, 0.5734, 0.9952], ["O", "1a", 0.7019, 0.2539, 0.9406], ["O", "1a", 0.7284, 0.7682, 0.1495], ["O", "1a", 0.7326, 0.7105, 0.6682], ["O", "1a", 0.8315, 0.3802, 0.1324], ["O", "1a", 0.8446, 0.3773, 0.6195], ["O", "1a", 0.8567, 0.8306, 0.3556], ["O", "1a", 0.8571, 0.8419, 0.8579], ["O", "1a", 0.9627, 0.5092, 0.8092], ["O", "1a", 0.9794, 0.4521, 0.3226], ["O", "1a", 0.9763, 0.9721, 0.5468]], "relaxed_in": "r²SCAN", "starting_structure": "a calculated one from the Materials Project"}, "ground_state": {"method": "r²SCAN", "program": "dft", "energy_above_hull_meV_per_atom": 23, "magnetic_order": "none"}, "notes_on_the_results": {"notes": ["The cheapest pair is Ba1–Ti2 (3.49 Å), whose exchange takes 2.16 eV.", "The exchanged Ti ends 1.3 Å and the exchanged Ba ends 2.1 Å from the site that it was given, so the energy is that of what the swap turns into, and not of a plain pair of antisites. The distances that shorten by 0.4 Å or more, to under 3.6 Å, are 1 O–Ti from 2.64 to 1.66 Å, 1 O–Ti from 3.11 to 1.95 Å, 1 Ti–Ti from 3.73 to 2.86 Å, 1 Ba–Ti from 4.85 to 3.41 Å, 2 O–Ti from 2.78 to 2.09 Å, 1 Ti–Ti from 3.77 to 2.97 Å and 21 more, which may include new bonds. In all, 1 Ti, 1 Ba and 1 O move by 1.3 to 2.4 Å.", "The crystal's gap in r²SCAN is 3.03 eV, and the swap leaves no level deep in it, and no free electrons or holes.", "A learned potential (PET-OMat) gave DFT its first guesses. It also pushed the atoms around this pair to look for other minima, and the lowest that it reached in that way led DFT to the form that counts. Also relaxed: Ba1–Ti4 (6.22 Å), 0.06 eV higher; Ba3–Ti5 (3.95 Å) from a pushed guess, 0.41 eV higher; Ba3–Ti2 (3.51 Å) from a pushed guess, 0.48 eV higher; Ba3–Ti2 (3.51 Å) from its first guess, 0.63 eV higher; Ba3–Ti5 (3.95 Å) from its first guess, 1.17 eV higher; Ba1–Ti2 (3.49 Å) from its first guess, 1.28 eV higher. Further pairs were relaxed only with that potential, which puts Ba2–Ti6 (3.64 Å), Ba4–Ti6 (3.64 Å), Ba4–Ti11 (4.07 Å) and 37 more higher, though it can misrank them, but can't rule out Ba1–Ti5 (4.04 Å), Ba4–Ti2 (3.59 Å), Ba1–Ti3 (4.13 Å) and 9 more.", "The remaining notes are on the crystal's structure and ground state.", "Learned potentials relaxed some other structures of this formula and put them higher, and DFT didn't calculate them, so one may still be lower."]}, "run_times": {"this_property": ["The learned potential PET-OMat, relaxations of a supercell with an antisite pair (123 atoms, 56 defect positions): 8.5 min on 16 vCPUs (AMD EPYC).", "r²SCAN relaxation in a fixed cell, 8 runs (123 atoms, 8 k-points): from 1.8 min (6 steps) to 3.4 min (9 steps) on 16 vCPUs (Intel Xeon), summing to 19 min.", "r²SCAN single point, 18 runs: from 26 s (41 atoms, 24 k-points) to 3.5 min (123 atoms, 8 k-points, spin-polarised) on 16 vCPUs, summing to 40 min.", "Together these used 18 vCPU-hours.", "Its runs, timed or not, include those on the perfect crystal."]}}